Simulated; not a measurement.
{"formula": "SrAgAl4", "space_group": "Cmcm", "property": "orbital make-up of the electronic states", "method": {"name": "r²SCAN, with Löwdin's projections of the states", "program": "our DFT code", "known_error": "In our tests on 61 crystals, our DFT code and VASP agreed within 0.05 eV on a centre and 1 point on a share nine times in ten, but another choice of orbitals often changes a share by 10 to 60% of itself, and typically moves a centre by 0.1 eV, or by 0.3 for an early metal's d and 0.7 for a metal's p."}, "notes": ["Our DFT code projects the states on free atoms' orbitals, made orthogonal by Löwdin's method, and our own script averages over energy, so counts and shares are approximate.", "A shell's centre is the mean energy of the middle 80% of its filled states, over all its element's atoms, and its marks are the means around their 10% and 90% points. Its count includes its share of the bonds, so a formally empty shell has one too.", "Energies are from the Fermi level, and states are counted down to −12 eV, or −17 for Al 3p. A shell may have gaps between its marks, so its centre is a mean and needn't be a level. Weight in a distant band can pull a mark far out, and the centre too.", "Densities of states are of both spins, and are converged to about 5%, except beside narrow peaks and in dips. Those at the Fermi level are averaged over about 0.1 eV, so beside a steep edge they take in its tail.", "The rest of the states lies in shells that aren't named, such as most elements' outer s, or in no orbital, as between the atoms. Most metals' empty p shells aren't projected on, so their neighbours' counts and shares take in part of that weight.", "The empty d shell of Sr is projected on for the shares, and not for the counts.", "The d shell of Sr is wide enough to take in part of the neighbours' states, so its weight at the Fermi level can be too high."], "structure": {"cell": {"a": 4.356, "b": 16.109, "c": 7.015}, "sites": [["Sr", "4c", 0, 0.3795, 0.25], ["Ag", "4c", 0, 0.7281, 0.25], ["Al", "4a", 0, 0, 0], ["Al", "4c", 0, 0.5699, 0.25], ["Al", "8f", 0, 0.1759, 0.0592]], "relaxed_in": "r²SCAN", "starting_structure": "a calculated one from the Alexandria database"}, "values": {"filled_shells": {"Ag 4d": {"electrons_per_atom": 9.7, "centre_eV": -6.29, "lower_mark_eV": -6.9, "upper_mark_eV": -5.1}, "Al 3p": {"electrons_per_atom": 2.3, "centre_eV": -3.06, "lower_mark_eV": -7.1, "upper_mark_eV": -0.7}}, "states_at_the_fermi_level_per_eV_per_atom": 0.23, "mean_states_per_eV_per_atom_in_ranges_from_the_fermi_level": {"−1.5 to 0 eV": 0.38, "−0.3 to 0 eV": 0.27, "0 to 0.3 eV": 0.23, "0 to 1.5 eV": 0.35}, "shares_at_the_fermi_level_percent": {"Al 3p": 55, "Sr 4d": 22, "Ag 4d": 3, "the rest": 21}, "states_at_the_fermi_level_per_eV_per_atom_of_its_element": {"Sr 4d": 0.3, "Ag 4d": 0.035, "Al 3p": 0.19}}, "ground_state": {"method": "r²SCAN", "program": "our DFT code", "energy_above_hull_meV_per_atom": 112, "magnetic_order": "none"}, "notes_on_the_results": {"notes": ["Within 1.5 eV of the Fermi level the density of states, per eV and atom and averaged over about 0.1 eV, is highest (0.55) at −1.40 eV. Within 1.5 eV of the Fermi level it is lowest (0.22) at +0.10 eV."]}, "run_times": {"this_property": ["Our DFT code, r²SCAN single point with density of states, 2 runs (12 atoms, 405 k-points, 2,560-point k-mesh for the density of states): 37 to 71 s each on 16 vCPUs (Intel Xeon).", "Of these, the runs added for the analysis of the shells (methods run: r²SCAN) used 19 vCPU-minutes.", "Of these, the runs added for the analysis of the Fermi level (methods run: r²SCAN) used 9.9 vCPU-minutes.", "A calculation may also rest on runs that weren't added for it."]}}